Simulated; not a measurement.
{"material": "amorphous Ti₀.₈Mg₀.₂O₁.₈ on 4H-SiC", "family": "amorphous insulators on GaN and silicon carbide", "design": {"channel": "4H-SiC", "host": "Ti", "guest": "Mg", "share": 0.2, "nitrogen": 0}, "what": "one cell of amorphous Ti₀.₈Mg₀.₂O₁.₈", "formula": "Mg8Ti32O72", "method": "Quenched from the melt with the learned potential PET-MAD, which also gave the vibrations, and relaxed with its cell in r²SCAN (our DFT code). The gap with vibrations is from one snapshot, so its difference from the gap at rest is noisy. A gap is at Γ. It passes over one filled level for every 20 anions, and up to as many empty ones that are spread over fewer than ten atoms. The number of empty levels that are passed over is 0 in r²SCAN, 0 in HSE06, and in dielectric-dependent PBE0 0 at rest and 1 in the snapshot. So those four gaps may not all end on the same level. With no empty level passed over in each, and the same filled ones, the gaps would be 3.24, 4.45, 5.18 and 5.04 eV. Our DFT code is version 0.2.0, and VASP is version 6.6.1, in our patched build r10. PET-MAD gives forces in two ways, as the gradient of its energy and by a quicker direct prediction, which needn't agree with it. This cell was quenched with the gradient, and the glasses in the method's own check against measurements with the direct forces. The optical permittivity is from r²SCAN in VASP.", "check_against_measurements": {"summary": "Barriers for holes were compared with 18 photoemission values from three groups, mostly of simple oxides on GaN. A change of insulator within one group's values was 0.63 eV off, against 1.03 eV for predicting no change, but among the metal oxides alone it was hardly better than predicting no change. Barriers for electrons failed the same check (1.6 eV off, no better than no change), and oxynitrides, the interface's own dipole and the other properties are unchecked.", "properties": {"barrier for holes": {"bar": "missed, with an error in a change of 0.63 eV, where 0.5 was allowed and predicting no change gives 1.03", "least_change_taken_as_resolved": "0.65 eV"}}, "failed": {"barrier for electrons": "an error in a change of 1.63 eV, against a bar of 0.50 and 1.60 for predicting no change"}}, "known_limit": "Against 12 measured cases on GaN and SiC, ten of this method's conduction edges were within about 0.8 eV, as often high as low. MgO's was about 3 eV too low, and that of an oxide of Al and Ti 1.5 eV too high. So a change in the barrier for electrons between insulators was no better than predicting none.", "caveats": ["By our own rule, a cell is partly crystallised if its cations' strongest Bragg peak is over half a perfect crystal's. Glassy ones have 0.15 to 0.4 of it, and some lie between.", "The hybrid's gaps of these glasses can miss those of real films by about 2 eV either way. Silica's is 9.9 eV against a measured 8.9 (Afanas'ev and Stesmans, 2000), and MgO's barriers on GaN are 2.3 eV for holes and 0.1 for electrons, against a measured 1.2 and 2.8 (Supardan and colleagues, 2019)."], "quench_ps": 14.1, "partly_crystallised": false, "density_g_cm3": 3.162, "optical_permittivity_zz": 4.067, "gap_ev": {"r2scan": 3.242, "hse06": 4.445, "dielectric_dependent_pbe0": 5.178, "dielectric_dependent_pbe0_with_vibrations": 5.14}, "cations": {"Mg": {"anions_around": 4.5, "median_bond_angstrom": 1.994}, "Ti": {"anions_around": 5.062, "median_bond_angstrom": 1.899}}, "largest_force_left_ev_angstrom": 0.027, "structure_from_learned_potential": {"lattice_angstrom": [[11.493, 0.0, 0.0], [0.0, 11.493, 0.0], [0.0, 0.0, 11.493]], "sites_fractional": [["O", 0.9157, 0.1195, 0.3054], ["O", 0.3761, 0.8919, 0.1843], ["O", 0.6607, 0.2257, 0.0995], ["Ti", 0.3024, 0.2949, 0.6571], ["O", 0.6958, 0.2171, 0.6314], ["Ti", 0.1119, 0.0568, 0.0223], ["Ti", 0.6717, 0.6538, 0.801], ["O", 0.0795, 0.6391, 0.3678], ["Ti", 0.6048, 0.5136, 0.4201], ["O", 0.4014, 0.9364, 0.859], ["O", 0.9801, 0.7864, 0.2233], ["O", 0.4274, 0.5478, 0.1314], ["O", 0.7118, 0.6343, 0.3873], ["O", 0.0558, 0.9824, 0.3944], ["O", 0.9702, 0.2479, 0.7462], ["Ti", 0.2576, 0.8103, 0.1068], ["Ti", 0.0429, 0.3855, 0.6606], ["Ti", 0.9038, 0.8875, 0.1271], ["O", 0.6239, 0.5103, 0.7425], ["Ti", 0.3144, 0.5646, 0.0409], ["O", 0.7625, 0.8048, 0.1609], ["Mg", 0.2078, 0.5772, 0.7676], ["Ti", 0.5968, 0.2364, 0.9593], ["Ti", 0.3046, 0.2376, 0.0889], ["O", 0.0189, 0.0083, 0.1521], ["O", 0.6751, 0.4067, 0.5038], ["O", 0.42, 0.3878, 0.7154], ["O", 0.7355, 0.0669, 0.4417], ["Ti", 0.3823, 0.1667, 0.3864], ["O", 0.7743, 0.4693, 0.0992], ["O", 0.7458, 0.2335, 0.8703], ["O", 0.9363, 0.8027, 0.7516], ["Mg", 0.0487, 0.6267, 0.1928], ["O", 0.5456, 0.3834, 0.9383], ["O", 0.245, 0.1293, 0.9514], ["O", 0.2387, 0.6203, 0.5917], ["Ti", 0.053, 0.8234, 0.3716], ["O", 0.1869, 0.8408, 0.277], ["Mg", 0.6903, 0.2429, 0.4491], ["O", 0.9517, 0.3884, 0.9187], ["O", 0.5665, 0.8824, 0.0262], ["Mg", 0.3874, 0.4267, 0.2492], ["O", 0.0409, 0.5664, 0.6952], ["O", 0.9745, 0.5973, 0.0409], ["O", 0.3729, 0.2478, 0.2396], ["Ti", 0.6581, 0.914, 0.152], ["Ti", 0.9204, 0.4526, 0.0729], ["Ti", 0.9027, 0.2438, 0.9102], ["Mg", 0.7096, 0.3819, 0.668], ["O", 0.4517, 0.7707, 0.6412], ["O", 0.9278, 0.8593, 0.9733], ["O", 0.5883, 0.0009, 0.6333], ["Ti", 0.0999, 0.4085, 0.3447], ["O", 0.8221, 0.6256, 0.8382], ["Ti", 0.485, 0.8102, 0.9189], ["Ti", 0.0413, 0.1309, 0.6664], ["O", 0.4172, 0.0016, 0.4413], ["O", 0.1856, 0.4049, 0.7267], ["O", 0.2023, 0.6565, 0.1213], ["O", 0.0592, 0.4449, 0.5067], ["O", 0.0997, 0.2486, 0.3479], ["O", 0.4414, 0.1823, 0.0064], ["O", 0.5534, 0.1265, 0.8363], ["O", 0.0692, 0.9872, 0.7383], ["Ti", 0.3851, 0.0928, 0.8703], ["Mg", 0.664, 0.3817, 0.1849], ["O", 0.3307, 0.1634, 0.7372], ["O", 0.5523, 0.4371, 0.2962], ["O", 0.5399, 0.6416, 0.8934], ["O", 0.803, 0.0141, 0.7714], ["O", 0.8992, 0.2545, 0.0816], ["Ti", 0.8862, 0.5965, 0.6868], ["O", 0.8691, 0.4422, 0.6701], ["Mg", 0.9903, 0.7011, 0.9092], ["O", 0.3376, 0.5357, 0.878], ["Ti", 0.9291, 0.9391, 0.8245], ["O", 0.2525, 0.0654, 0.3265], ["O", 0.1596, 0.1678, 0.139], ["Ti", 0.5825, 0.0045, 0.4336], ["O", 0.9341, 0.0982, 0.5609], ["O", 0.2807, 0.3863, 0.0669], ["O", 0.5425, 0.1666, 0.4031], ["O", 0.3634, 0.7404, 0.0027], ["Ti", 0.3761, 0.6799, 0.5314], ["O", 0.1432, 0.7178, 0.8319], ["O", 0.7805, 0.0194, 0.1342], ["Ti", 0.0833, 0.6224, 0.521], ["O", 0.5868, 0.949, 0.288], ["Ti", 0.7739, 0.7383, 0.4801], ["O", 0.094, 0.7883, 0.5311], ["O", 0.3439, 0.2616, 0.5041], ["O", 0.6198, 0.8182, 0.8032], ["O", 0.4746, 0.5663, 0.4935], ["O", 0.2402, 0.4536, 0.3251], ["Ti", 0.8878, 0.024, 0.4311], ["Ti", 0.0954, 0.1083, 0.2833], ["Ti", 0.6748, 0.1041, 0.7301], ["Ti", 0.8105, 0.1809, 0.1882], ["O", 0.3583, 0.7743, 0.4124], ["Mg", 0.1063, 0.8191, 0.7038], ["O", 0.7159, 0.7034, 0.6401], ["O", 0.6448, 0.8456, 0.4886], ["O", 0.9081, 0.6495, 0.5346], ["O", 0.8761, 0.8564, 0.4219], ["O", 0.987, 0.0933, 0.9251], ["Ti", 0.3262, 0.9099, 0.3291], ["Ti", 0.4831, 0.4805, 0.8317], ["O", 0.1763, 0.9106, 0.0192], ["O", 0.0104, 0.454, 0.2186], ["Ti", 0.5918, 0.8401, 0.6447], ["O", 0.7558, 0.2803, 0.2926], ["O", 0.1347, 0.2405, 0.6042]]}, "structure_after_r2scan": {"lattice_angstrom": [[11.549, 0.109, -0.084], [0.109, 11.298, 0.045], [-0.084, 0.045, 11.585]], "sites_fractional": [["O", 0.9137, 0.1196, 0.3033], ["O", 0.3794, 0.8865, 0.1911], ["O", 0.6582, 0.2274, 0.0997], ["Ti", 0.2977, 0.2938, 0.6566], ["O", 0.6931, 0.2217, 0.6334], ["Ti", 0.1126, 0.0569, 0.0227], ["Ti", 0.6718, 0.653, 0.8008], ["O", 0.0799, 0.6384, 0.3695], ["Ti", 0.606, 0.5174, 0.4191], ["O", 0.3984, 0.934, 0.8579], ["O", 0.982, 0.786, 0.222], ["O", 0.4302, 0.5349, 0.1276], ["O", 0.7086, 0.64, 0.3844], ["O", 0.0549, 0.9816, 0.3934], ["O", 0.9644, 0.2517, 0.7461], ["Ti", 0.2634, 0.8065, 0.1098], ["Ti", 0.0391, 0.3891, 0.6619], ["Ti", 0.9037, 0.8871, 0.1236], ["O", 0.6217, 0.5106, 0.7385], ["Ti", 0.317, 0.56, 0.0373], ["O", 0.7653, 0.8005, 0.1522], ["Mg", 0.2094, 0.5736, 0.7689], ["Ti", 0.5946, 0.2339, 0.9587], ["Ti", 0.3028, 0.2363, 0.0871], ["O", 0.0175, 0.0097, 0.1492], ["O", 0.6855, 0.4117, 0.5003], ["O", 0.4164, 0.3868, 0.7126], ["O", 0.7363, 0.0716, 0.4418], ["Ti", 0.3791, 0.1664, 0.3864], ["O", 0.7723, 0.4755, 0.0977], ["O", 0.7427, 0.2304, 0.872], ["O", 0.9385, 0.7949, 0.7501], ["Mg", 0.0547, 0.6239, 0.193], ["O", 0.5454, 0.384, 0.9354], ["O", 0.2437, 0.1297, 0.9515], ["O", 0.2414, 0.6168, 0.5955], ["Ti", 0.0548, 0.8201, 0.3684], ["O", 0.1873, 0.839, 0.2772], ["Mg", 0.6877, 0.2469, 0.4457], ["O", 0.9464, 0.3911, 0.9209], ["O", 0.5654, 0.8862, 0.0247], ["Mg", 0.3861, 0.4266, 0.255], ["O", 0.0441, 0.5719, 0.6929], ["O", 0.9785, 0.5967, 0.043], ["O", 0.3695, 0.2476, 0.2385], ["Ti", 0.6602, 0.9131, 0.1491], ["Ti", 0.9176, 0.4533, 0.075], ["Ti", 0.8992, 0.2449, 0.9103], ["Mg", 0.7166, 0.3882, 0.6639], ["O", 0.4546, 0.7687, 0.6451], ["O", 0.9312, 0.8586, 0.9711], ["O", 0.5876, 0.0057, 0.6342], ["Ti", 0.098, 0.4094, 0.3479], ["O", 0.8208, 0.6244, 0.8399], ["Ti", 0.486, 0.8079, 0.9195], ["Ti", 0.0369, 0.131, 0.6699], ["O", 0.4215, 0.9994, 0.4374], ["O", 0.1838, 0.4018, 0.73], ["O", 0.2076, 0.6521, 0.123], ["O", 0.0594, 0.4446, 0.5088], ["O", 0.0963, 0.2476, 0.3466], ["O", 0.4401, 0.1818, 0.0065], ["O", 0.5511, 0.125, 0.8371], ["O", 0.0676, 0.9837, 0.7412], ["Ti", 0.3835, 0.0926, 0.8713], ["Mg", 0.6588, 0.3897, 0.18], ["O", 0.328, 0.1602, 0.737], ["O", 0.5516, 0.4381, 0.2989], ["O", 0.5412, 0.6414, 0.8927], ["O", 0.805, 0.0134, 0.7682], ["O", 0.8968, 0.2554, 0.0818], ["Ti", 0.8881, 0.6115, 0.6885], ["O", 0.8726, 0.4521, 0.6714], ["Mg", 0.9972, 0.6984, 0.9117], ["O", 0.3414, 0.5363, 0.8763], ["Ti", 0.93, 0.9356, 0.8226], ["O", 0.2506, 0.0638, 0.3296], ["O", 0.1614, 0.165, 0.1393], ["Ti", 0.5863, 0.0066, 0.43], ["O", 0.9339, 0.0972, 0.5609], ["O", 0.2723, 0.3862, 0.0601], ["O", 0.5394, 0.1711, 0.4041], ["O", 0.3679, 0.7389, 0.006], ["Ti", 0.3777, 0.6768, 0.5384], ["O", 0.1473, 0.7148, 0.8372], ["O", 0.7812, 0.0182, 0.1307], ["Ti", 0.0855, 0.6232, 0.5239], ["O", 0.5965, 0.9498, 0.2864], ["Ti", 0.7741, 0.74, 0.4791], ["O", 0.0938, 0.7888, 0.5327], ["O", 0.3367, 0.2599, 0.5036], ["O", 0.622, 0.8199, 0.8036], ["O", 0.4779, 0.5625, 0.4989], ["O", 0.2375, 0.4523, 0.3256], ["Ti", 0.8884, 0.025, 0.4302], ["Ti", 0.0919, 0.1063, 0.2813], ["Ti", 0.6732, 0.1072, 0.7315], ["Ti", 0.8073, 0.1837, 0.1872], ["O", 0.3553, 0.7703, 0.4188], ["Mg", 0.1098, 0.8156, 0.7065], ["O", 0.7217, 0.7042, 0.6412], ["O", 0.6447, 0.8489, 0.4918], ["O", 0.9091, 0.6521, 0.5328], ["O", 0.8743, 0.8568, 0.418], ["O", 0.9873, 0.0945, 0.9231], ["Ti", 0.3253, 0.9079, 0.3321], ["Ti", 0.4834, 0.4793, 0.825], ["O", 0.1787, 0.9085, 0.0226], ["O", 0.0071, 0.4536, 0.222], ["Ti", 0.5918, 0.8431, 0.6462], ["O", 0.7529, 0.2849, 0.2895], ["O", 0.1302, 0.2376, 0.607]]}, "run_times": ["r²SCAN and HSE06 on the channel's crystal in our DFT code (8 atoms): 8 s on 16 vCPUs (Intel Xeon).", "melt and quench of the insulator on the channel with PET-MAD, 10 runs (278 atoms): 1,102 to 1,633 s each on 16 vCPUs (AMD EPYC).", "r²SCAN relaxation of the stack in our DFT code, 10 runs (374 atoms): 204 to 408 s each on 16 vCPUs (AMD EPYC, Intel Xeon).", "melt, quench and vibrations of the glass with PET-MAD, on its energy's gradient, 6 runs (112 atoms): 3,389 to 3,676 s each on 4 vCPUs (AMD EPYC).", "r²SCAN relaxation of the glass in our DFT code, 6 runs (112 atoms): 156 to 773 s each on 16 vCPUs (AMD EPYC).", "levels of the glass in our DFT code, once with HSE06 and twice with dielectric-dependent PBE0, 6 runs (112 atoms): 313 to 593 s each on 16 vCPUs (AMD EPYC, Intel Xeon)."]}